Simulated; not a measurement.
{"formula": "AgInF4", "space_group": "Cmmm", "property": "large polarons", "method": {"name": "r²SCAN, by Fröhlich's model and Feynman's solution of it, from the band masses, the Born charges and the vibrations at Γ", "program": "dft", "known_error": "In our tests on six simple semiconductors and halides, the electrons' coupling lay within 20% of the value that follows from measurements in five (listed by Devreese, arXiv:cond-mat/0004497) and was half of it in CuCl (whose measured phonon we took from memory), and holes, edges of d or f bands and compounds of Pb, Bi or Po weren't tested."}, "notes": ["Spin–orbit coupling is left out. Where an edge is made of the levels of In, other than s levels, it can change that carrier's mass severalfold, and the other values change with the mass.", "Masses are in electron masses, at the polar phonons' energy from each band edge, and α is the Fröhlich coupling. The model leaves out short-range forces, which can trap a carrier whatever its α.", "Here k is in the reciprocal vectors of the cell that is given.", "The remaining notes are on the crystal's structure and ground state.", "r²SCAN puts Cu's and Ag's filled d levels too high, so such a compound's gap is typically 1 to 2 eV too narrow, and can close."], "caution": "Some of these results are doubtful; see the notes after them.", "structure": {"cell": {"a": 7.474, "b": 7.681, "c": 3.363}, "sites": [["Ag", "2a", 0, 0, 0], ["In", "2c", 0.5, 0, 0.5], ["F", "4h", 0.2296, 0, 0.5], ["F", "4i", 0, 0.3277, 0]], "relaxed_in": "r²SCAN", "starting_structure": "a calculated one from the Alexandria database"}, "values": {"electron_frohlich_coupling": null, "electron_polaron_binding_meV": null, "electron_polaron_mass_m_e": null, "hole_frohlich_coupling": null, "hole_polaron_binding_meV": null, "hole_polaron_mass_m_e": null, "mean_longitudinal_polar_phonon_meV": null}, "ground_state": {"method": "r²SCAN", "program": "dft", "energy_above_hull_meV_per_atom": 60, "magnetic_order": "none"}, "notes_on_the_results": {"notes": ["A vibration at Γ is too near zero to tell whether the crystal would distort. It lies at 14i cm⁻¹, and its kinetic energy is 100% F.", "ε∞ is 2.53. What follows is for the undistorted crystal, and leaves out any vibration that stays imaginary with the long wave's own field. By the others, 1/ε∞ − 1/ε₀, as a mean over directions, is 0.240. The longitudinal polar modes that screen most lie between 13 and 68 meV. One mean stands for them only roughly. Of all this, only ε∞ counts as a value.", "Electrons, at Γ: the conductivity mass is 0.50, and α uses ⟨√m⟩² = 0.50. Summed over the polar modes, α is 3.57, and with a mean phonon of 34 meV the length √(ħ/2mω) is 14.9 Å. The polaron is bound by 128 meV, and its mass is 1.1. None of these numbers for the electrons counts as a value, since the crystal may distort.", "Holes, at the zone-boundary point k = (0, 1, 0): the conductivity mass is 9.2, and α uses ⟨√m⟩² = 14. Summed over the polar modes, α is 19.56, and with a mean phonon of 32 meV the length √(ħ/2mω) is 2.9 Å. The polaron is bound by 1410 meV, and its mass is 81000. With the band's anisotropy, the coupling is taken to add to the polaron's mass as α = 26.26 would in a round band. By direction and band, the masses run from about 4.8 to 170 or more, so one mass stands for them only roughly. The polaron's binding and mass are unsure, since so strongly coupled a carrier may well trap itself and hop, which a large polaron's model doesn't describe. Another valley at the zone-boundary point k = (0.5, 0.5, 0.5), 0.12 eV further from the gap, is left out. None of these numbers for the holes counts as a value, since the crystal may distort.", "With so narrow a calculated gap, ε∞ and a light band's mass can be far off, and the polarons' values with them.", "The remaining notes are on the crystal's structure and ground state.", "Another structure of this formula, one from OQMD in space group P2_1/c, lies 41 meV per atom below the crystal."]}, "run_times": {"this_property": ["r²SCAN DFPT Γ-point phonons, permittivity and Born charges with their ground state (6 atoms, 216 k-points, further k-points of its own for the field's response): 13 s on 16 vCPUs (AMD EPYC).", "r²SCAN single point with band energies, 5 runs (6 atoms, 90 k-points): from 6 s (bands at 5 k-points) to 10 s (bands at 56 k-points) on 4 vCPUs (Intel Xeon), summing to 36 s.", "Together these used 5.9 vCPU-minutes."]}}